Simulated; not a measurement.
{"formula": "FePdTeO6", "space_group": "P4_2nm", "property": "surface energy and band edges", "of": {"face": "(1 1 0)", "terminations": ["O, with 2 O at 0.16 Å beneath it as cut", "3 O, with Fe2Pd2Te2O6 at 1.29 Å beneath it as cut"]}, "method": {"name": "r²SCAN on a slab", "program": "dft"}, "notes": ["The slab's two sides differ, so its energy and stress are their means, and any pair of numbers is in the order of the terminations.", "The slab is bare and stoichiometric. A learned potential (PET-OMat) chose its cut and starting positions, from which r²SCAN relaxed it, with its middle held.", "The values leave out spin–orbit coupling.", "The remaining notes are on the crystal's structure and ground state.", "r²SCAN can choose the wrong magnetic order, or give one to a crystal that really has none."], "caution": "Some of these results are doubtful; see the notes after them.", "structure": {"cell": {"a": 4.655, "c": 9.251}, "sites": [["Fe", "2a", 0, 0, 0], ["Pd", "2a", 0, 0, 0.3308], ["Te", "2a", 0, 0, 0.6652], ["O", "4c", 0.1864, 0.1864, 0.827], ["O", "4c", 0.1948, 0.1948, 0.5069], ["O", "4c", 0.2038, 0.2038, 0.1578]], "relaxed_in": "r²SCAN", "starting_structure": "a calculated one from the Alexandria database", "slab": {"atoms": 216, "thickness_A": 19.7, "surface_cell": {"a": 9.25, "b": 13.17, "gamma": 91.0}}}, "values": {"mean_surface_energy_J_per_m2": null, "ionisation_energy_eV": null, "electron_affinity_eV": null}, "ground_state": {"method": "r²SCAN", "program": "dft", "energy_above_hull_meV_per_atom": 19, "magnetic_order": "antiferromagnetic", "kind_of_order_is_decided_in_this_method": false}, "notes_on_the_results": {"notes": ["The slab, or the cell that it's set against, may not have kept the crystal's state of spins and orbitals. So its figures are unreliable, and none is given as a value.", "The cut breaks 3.3 Fe–O (1.97 to 2.05 Å), 3.3 Pd–O (2.06 to 2.07 Å) and 3.3 Te–O (1.93 to 1.97 Å) bonds per nm², for the two new faces together.", "In r²SCAN+U (U = 2.5 eV on Fe) the crystal has a gap of 0.19 eV. Here it's relaxed and cut without the U, which our slabs keep only for closed shells, or for magnets with a clear gap. The slab's d or f electrons may still have settled in other orbitals than the crystal's, which isn't checked directly.", "The remaining notes are on the crystal's structure and ground state.", "In its magnetic order, a distortion strains the crystal by up to 1.3% and shifts atoms by up to 0.09 Å, which is averaged out in the structure that is given.", "Without a U, the gap in r²SCAN of a compound with moments on an open d shell can be several times too narrow."], "on_the_method": {"known_error": "None applies, since it gives no value."}}, "run_times": {"this_property": ["The learned potential PET-OMat, first guess at the structure, which DFT may not use (36 atoms): 10 s on 4 vCPUs (Intel Xeon).", "The learned potential PET-OMat, screening and relaxations of candidate slabs, 5 runs: from 9 s (at most 96 atoms) to 9.7 min (at most 200 atoms, 8 faces) on 16 vCPUs, summing to 18 min.", "r²SCAN single point, 21 runs (spin-polarised): from 32 s (36 atoms, 112 k-points) to 9.6 min (216 atoms, 12 k-points, cell with vacuum) on 16 vCPUs, summing to 79 min.", "r²SCAN single point, 5 runs (216 atoms, spin-polarised, cell with vacuum): from 16 min (12 k-points) to 68 min (30 k-points) on 32 vCPUs (Intel Xeon), summing to 2.9 h.", "r²SCAN relaxation in a fixed cell, 12 runs (spin-polarised, cell with vacuum): from 3.2 min (108 atoms, 9 k-points, 6 steps) to 15 min (216 atoms, 6 k-points, 9 steps) on 16 vCPUs, summing to 94 min.", "r²SCAN relaxation in a fixed cell, 2 runs (216 atoms, 12 k-points, spin-polarised, cell with vacuum): 13 min (6 steps) and 41 min (12 steps) on 32 vCPUs.", "r²SCAN single point with band energies, 2 runs (216 atoms, 30 k-points, bands at 14 k-points, spin-polarised, cell with vacuum): 18 to 62 min each on 32 vCPUs.", "r²SCAN single point with band energies, 6 runs (spin-polarised): from 16 s (36 atoms, 48 k-points, bands at 1 k-point) to 23 min (180 atoms, 12 k-points, bands at 12 k-points, cell with vacuum) on 16 vCPUs, summing to 61 min.", "HSE06 single point with band energies (36 atoms, 20 k-points, bands at 4 k-points, spin-polarised): 79 s on 16 vCPUs (AMD EPYC).", "HSE06 single point, 4 runs (spin-polarised, cell with vacuum): from 7.8 min (72 atoms, 8 k-points) to 18 min (108 atoms, 4 k-points) on 16 vCPUs, summing to 50 min.", "Together these used 246 vCPU-hours.", "These runs were for 6 cuts of its faces together."]}}